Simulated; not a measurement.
{"formula": "LaCrMoO6", "space_group": "P-31c", "property": "relaxed structure and formation energy", "method": {"name": "r²SCAN+U (U = 1 eV on Cr and 2.7 eV on Mo)", "program": "dft", "known_error": "On oxides and halides with a U in our tests, it missed measured formation enthalpies by 0.03 eV per atom and volumes by 1% on average. Its competing phases and elements may have used one too. Put on one zero, their energies agreed within 0.13 meV per atom in nine of ten, but about one magnetic run in fifty ended in another state."}, "notes": ["A learned potential took the relaxation's first steps, and DFT finished it. No distortion of lower symmetry was looked for, except any that an order of spins or orbitals brings, so the crystal may be unstable against one.", "The hull is built from a list of measured and predicted phases of these elements, in the same method. Most of those were relaxed by a learned potential and then loosely by DFT, which in a few left the potential's cell as it was.", "The energies of the metals with a U, and of O₂, F₂ and Cl₂, each have a shift that is fitted to measured formation enthalpies.", "The formation energy is relative to double hcp La, Cr's fitted energy, Mo's fitted energy and O₂'s fitted energy.", "Our list of phases has no other structure of this formula, so none was compared.", "In our tests on oxides, the gap in r²SCAN with a U missed measured ones by 0.5 eV on average, and was about as often too wide as too narrow.", "r²SCAN+U can choose the wrong magnetic order, or give one to a crystal that really has none."], "caution": "Some of these results are doubtful; see the notes after them.", "values": {"formation_energy_eV_per_atom": -2.647, "energy_above_hull_meV_per_atom": 51, "band_gap_eV": 1.6, "gap_is_direct": false, "least_direct_gap_eV": 1.63, "density_g_per_cm3": 5.37, "volume_Å3_per_atom": 13.16, "magnetic_order": "ferromagnetic", "kind_of_order_is_decided_in_this_method": false, "net_moment_μB_per_formula_unit": 3.0, "dimensions_of_bonding": 3, "is_polar": false, "nearest_neighbours_Å": {"Mo–O": 1.92, "Cr–O": 1.97, "La–O": 2.45}, "neighbours": {"La": "6 O at 2.45 Å [LaO₆ octahedron, angles 86 to 94°]", "Cr": "6 O at 1.97 Å [CrO₆ octahedron, angles 79 to 96°]", "Mo": "6 O at 1.92 Å [MoO₆ octahedron, angles 82 to 96°]", "O": "1 Mo at 1.92 Å, 1 Cr at 1.97 Å (Mo–O–Cr 100°) and 1 La at 2.45 Å"}, "shortest_distances_of_other_pairs_Å": {"Cr–Mo": 2.97, "La–Cr": 3.94, "La–Mo": 3.94}, "lowest_mixture_of_other_formulas": [{"formula": "La2Mo2O9", "space_group": "P-1", "share_of_atoms": 0.722, "formation_energy_eV_per_atom": -2.823, "structure_is_by_analogy": true}, {"formula": "Cr2O3", "space_group": "R-3c", "share_of_atoms": 0.278, "formation_energy_eV_per_atom": -2.375, "structure_is_from": "the Materials Project"}], "energy_above_that_mixture_meV_per_atom": 51}, "structure": {"cell": {"a": 5.152, "c": 10.308}, "sites": [["La", "2b", 0, 0, 0], ["Cr", "2c", "1/3", "2/3", 0.25], ["Mo", "2d", "2/3", "1/3", 0.25], ["O", "12i", 0.0083, 0.3792, 0.6456]], "relaxed_in": "r²SCAN+U (U = 1 eV on Cr and 2.7 eV on Mo)", "before_relaxation": {"source": "a calculated one from the Open Quantum Materials Database", "space_group": "P-31c", "cell": {"a": 5.175, "c": 10.216}, "sites": [["La", "2b", 0, 0, 0], ["Cr", "2c", "1/3", "2/3", 0.25], ["Mo", "2d", "2/3", "1/3", 0.25], ["O", "12i", 0.0086, 0.3765, 0.6432]]}}, "notes_on_the_results": {"notes": ["Through its 6 O, La shares corners with 6 Cr and 6 Mo. Through its 6 O, Cr shares edges with 3 Mo, and corners with 6 La. Through its 6 O, Mo shares edges with 3 Cr, and corners with 6 La.", "The magnetic order is undecided, since the lowest states are too close to rank with confidence.", "The gap depends on the order: in r²SCAN+U and on the same k-points, another state, with opposed spins and no net moment, has a gap that is 0.13 eV wider.", "Occupations of the d shells' natural orbitals, out of 1 for each spin, with U = 1 eV on Cr and 2.7 eV on Mo: Cr, majority 0.97 × 3, 0.31 × 2 and minority 0.24 × 2, 0.09 × 3; Mo, majority 0.43 × 2, 0.40 × 2, 0.36 and minority 0.42 × 2, 0.34 × 2, 0.33.", "The band gap is indirect, from a point near k = (0.65, −0.29, 0.34) to Γ. Both edges of the gap belong to the majority spin. The least direct gap within one spin lies at Γ. Here k is in the reciprocal axes of the conventional cell."]}, "run_times": {"relaxation_and_ground_state": ["The learned potential PET-OMat, first guess at the structure, which DFT may not use (18 atoms): 11 s on 4 vCPUs (AMD EPYC).", "r²SCAN+U single point, 6 runs (18 atoms): from 10 s (48 k-points, light settings) to 19 s (48 k-points, spin-polarised) on 4 vCPUs (AMD EPYC), summing to 96 s.", "r²SCAN+U single point, 6 runs (spin-polarised): from 11 s (18 atoms, 196 k-points) to 29 s (36 atoms, 48 k-points, light settings) on 16 vCPUs (AMD EPYC), summing to 1.7 min.", "r²SCAN+U relaxation (18 atoms, 48 k-points, spin-polarised, 5 steps): 12 s on 16 vCPUs (AMD EPYC).", "r²SCAN+U single point with band energies, 3 runs (18 atoms, 196 k-points, spin-polarised): from 15 s (bands at 21 k-points) to 18 s (bands at 36 k-points) on 16 vCPUs (AMD EPYC), summing to 50 s.", "Together these used 51 vCPU-minutes."]}}